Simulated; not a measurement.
{"formula": "LaCu6Si2", "space_group": "P4/mmm", "property": "relaxed structure and formation energy", "method": {"name": "r²SCAN", "program": "dft", "known_error": "On alloys and other crystals with few anions or none in our tests, it missed measured formation enthalpies by 0.05 eV per atom and volumes by 1.5% on average. Its competing phases and elements may have used any of our builds. Put on one zero, their energies agreed within 0.13 meV per atom in nine of ten, but about one magnetic run in fifty ended in another state."}, "notes": ["A learned potential took the relaxation's first steps, and DFT finished it. No distortion of lower symmetry was looked for, except any that an order of spins or orbitals brings, so the crystal may be unstable against one.", "The hull is built from a list of measured and predicted phases of these elements, in the same method. Most of those were relaxed by a learned potential and then loosely by DFT, which in a few left the potential's cell as it was.", "In our tests the cohesive energies of 22 transition metals missed by 0.4 eV per atom on average, and a compound carries its elements' errors in proportion.", "The states at the Fermi level are averaged over about 0.1 eV.", "A label such as Cu1 counts that element's sites, in the structure's order.", "The formation energy is relative to double hcp La, fcc Cu and diamond Si.", "Our list of phases has no other structure of this formula, so none was compared."], "structure": {"cell": {"a": 4.147, "c": 7.644}, "sites": [["La", "1a", 0, 0, 0], ["Cu", "1b", 0, 0, 0.5], ["Cu", "1d", 0.5, 0.5, 0.5], ["Cu", "4i", 0, 0.5, 0.3186], ["Si", "2h", 0.5, 0.5, 0.1623]], "relaxed_in": "r²SCAN", "before_relaxation": {"source": "a calculated one from the Alexandria database", "space_group": "P4/mmm", "cell": {"a": 4.166, "c": 7.74}, "sites": [["La", "1a", 0, 0, 0], ["Cu", "1b", 0, 0, 0.5], ["Cu", "1d", 0.5, 0.5, 0.5], ["Cu", "4i", 0, 0.5, 0.3142], ["Si", "2h", 0.5, 0.5, 0.159]]}}, "values": {"formation_energy_eV_per_atom": -0.295, "energy_above_hull_meV_per_atom": 47, "cohesive_energy_eV_per_atom": 4.37, "band_gap_eV": 0.0, "states_at_fermi_level_per_eV_per_atom": 0.37, "unenhanced_sommerfeld_coefficient_mJ_per_K2_per_mol_of_atoms": 0.86, "density_g_per_cm3": 7.28, "volume_Å3_per_atom": 14.61, "magnetic_order": "none", "dimensions_of_bonding": 3, "is_polar": false, "nearest_neighbours_Å": {"Cu–Si": 2.39, "Cu–Cu": 2.49, "La–Si": 3.18}, "neighbours": {"La": "8 Si at 3.18 Å and 8 Cu at 3.20 Å", "Cu1": "12 Cu (8 at 2.49 and 4 at 2.93 Å) [distorted cuboctahedron]", "Cu2": "12 Cu (8 at 2.49 and 4 at 2.93 Å) and 2 Si at 2.58 Å", "Cu3": "2 Si at 2.39 Å, 9 Cu (4 at 2.49, 1 at 2.77 and 4 at 2.93 Å) and 2 La at 3.20 Å", "Si": "5 Cu (4 at 2.39 and 1 at 2.58 Å), 1 Si at 2.48 Å and 4 La at 3.18 Å"}, "lowest_mixture_of_other_formulas": [{"formula": "LaCu2Si2", "space_group": "I4/mmm", "share_of_atoms": 0.556, "formation_energy_eV_per_atom": -0.615, "structure_is_from": "the Materials Project"}, {"formula": "Cu", "share_of_atoms": 0.444}], "energy_above_that_mixture_meV_per_atom": 47}, "notes_on_the_results": {"notes": ["The relaxed crystal is itself among the listed phases, one from Alexandria.", "No lower state came from starting with parallel spins."]}, "run_times": {"relaxation_and_ground_state": ["The learned potential PET-MAD, first guess at the structure, which DFT may not use (9 atoms): 10 s on 4 vCPUs (AMD EPYC).", "r²SCAN single point, 5 runs (9 atoms): from 6 s (64 k-points, spin-polarised) to 16 s (648 k-points) on 4 vCPUs, summing to 47 s.", "r²SCAN relaxation, 2 runs (9 atoms): 27 s (648 k-points, 4 steps) and 38 s (294 k-points, 5 steps) on 4 vCPUs.", "r²SCAN single point with band energies (9 atoms, 384 k-points, bands at 165 k-points): 8 s on 4 vCPUs (AMD EPYC 9R45).", "Together these used 8.7 vCPU-minutes."]}}